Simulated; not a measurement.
{"formula": "Pr2(HPO3)3·H2O", "space_group": "P2_1/c", "property": "point defect", "of": {"defect": "Ca on Pr's site", "site": ["Pr", "4e", 0.0903, 0.2129, 0.4619]}, "method": {"name": "r²SCAN supercell at one k-point, searched from several starting structures in PBEsol, relaxed in VASP, given its energies by single points in our DFT code, corrected for its size, and set against HSE06's band edges", "program": "VASP 6.6.1 for the supercells' structures, with our DFT code for their energies, our DFT code for the band edges and the permittivity, and pydefect 0.10.1 for the correction", "known_error": "Twenty-four acceptors' levels were 0.26 eV from measured ones on average, and mostly too deep, and localised holes were up to 0.8 eV too deep; formation energies were 0.5 eV off for Schottky and Frenkel pairs, nearly all in halides, and a like calculation of neutral oxygen vacancies was 0.8 eV off. All those tests but the oxygen vacancies' had VASP's energies for the supercells, and not our DFT code's. The cells weren't relaxed again in our DFT code, which would usually change the energies only slightly. A capture's relaxation and emission peak are more sensitive to that."}, "notes": ["Charges from +1 to −1 were calculated, in a supercell of 160 atoms whose images lie 12.6 Å apart. There, at one mean-value k-point, away from Γ, VASP relaxed nine defect structures with PBEsol, and then, with r²SCAN, the best at each charge that the defect held. A relaxation stops, often at its first step in the second functional, once it is predicted to gain under 4 meV more in the first or 8 meV in the second, and that gain is counted. One that runs out of steps may have up to 50 meV left. The size correction (after Kumagai and Oba) uses a static permittivity of 6.5 to 7.5 by axis. Of two sites it is on the one that is lowest at a charge of −1, by 0.17 eV in PBEsol. Its other charges were started only there, and on another site its levels may differ.", "Aligned by the mean electrostatic potential, HSE06's valence-band top lies 0.79 eV below r²SCAN's, and its conduction-band bottom 0.37 eV above r²SCAN's, whose gap is 6.26 eV with the supercell's settings. The 4f electrons of Pr are held in the core, so any band edge, level or trapping that they would bring is left out. Unless it is said below, a deep level stays put while those edges move, so its depth changes by that edge's shift.", "The remaining notes are on the crystal's structure and ground state.", "Pr is calculated as trivalent, with its 4f electrons held in the core, so their moment and levels are left out. Its PAW file is pslibrary's, regenerated with an added f projector that was set by agreement with VASP.", "The gap in r²SCAN is usually too narrow, but the 4f levels that are left out, above all Pr's and Tb's, can really lie inside a wide gap, and make the real one narrower still."], "caution": "Some of these results are doubtful; see the notes after them.", "values": {"host_band_gap_eV": 7.43, "stable_charges": [0, -1], "further_charges_may_be_stable": true, "transition_levels": [{"charges": "0/-1", "above_valence_band_eV": 1.76, "below_conduction_band_eV": 5.66, "kind": "hole localised at the defect"}], "formation_energy_with_fermi_level_at_valence_band_top_eV": {"0": 2.33, "-1": 4.09}, "formation_energy_with_fermi_level_in_mid_gap_eV": 0.38, "growth_for_these_energies": {"chemical_potentials_from_elements_at_0_K_eV": {"Ca": -5.39, "Pr": -6.57}, "in_equilibrium_with": ["the phases into which the crystal would decompose, in its place", "solid PH₃ from our own calculations", "solid (H₃PO₄)₂·H₂O from the Materials Project", "solid PrPO₄ from the Materials Project", "solid Ca(H₂PO₄)₂·H₂O from the Materials Project"]}, "unpaired_electrons_outside_4f_shells": {"0": 1, "-1": 0}, "capture_of_a_carrier": {"charge_before": 0, "captures": "electron", "zero_phonon_line_eV": 5.66, "relaxation_energy_eV": 1.33, "mean_phonon_energy_meV": 67, "huang_rhys_factor": 19.8, "classical_barrier_to_nonradiative_capture_eV": 3.52, "emission_peak_if_radiative_eV": 4.33, "emission_width_at_300_K_eV": 0.76}}, "structure": {"cell": {"a": 9.634, "b": 8.048, "c": 13.611, "beta": 113.51}, "sites": [["Pr", "4e", 0.0903, 0.2129, 0.4619], ["Pr", "4e", 0.317, 0.0791, 0.2676], ["H", "4e", 0.1439, 0.7453, 0.3339], ["H", "4e", 0.2784, 0.0713, 0.8298], ["H", "4e", 0.3053, 0.7294, 0.5213], ["H", "4e", 0.3603, 0.0307, 0.7515], ["H", "4e", 0.5026, 0.6077, 0.4794], ["P", "4e", 0.0446, 0.6159, 0.3289], ["P", "4e", 0.2678, 0.6953, 0.1001], ["P", "4e", 0.4447, 0.2489, 0.0542], ["O", "4e", 0.0571, 0.1682, 0.1142], ["O", "4e", 0.0609, 0.0885, 0.2895], ["O", "4e", 0.1398, 0.0362, 0.8797], ["O", "4e", 0.1444, 0.5641, 0.0446], ["O", "4e", 0.1924, 0.6718, 0.6435], ["O", "4e", 0.3362, 0.1894, 0.1052], ["O", "4e", 0.3447, 0.1165, 0.7973], ["O", "4e", 0.3431, 0.1557, 0.4529], ["O", "4e", 0.4115, 0.6185, 0.181], ["O", "4e", 0.4179, 0.6597, 0.8707]], "relaxed_in": "r²SCAN", "starting_structure": "a measured one from the Crystallography Open Database"}, "ground_state": {"method": "r²SCAN", "program": "our DFT code", "energy_above_hull_meV_per_atom": 29, "magnetic_order_without_4f_moments": "none"}, "notes_on_the_results": {"notes": ["The formation energies and levels are from single points in our DFT code with r²SCAN, at the same k-point, on the structures that VASP relaxed: the perfect cell's and the defect's at charges of +1, 0 and −1, and also as the trapped hole distorts it. The elements' energies are our DFT code's too, as the chemical potentials are. The structures, the spins, the orbitals that decide which states count and the relaxation that follows a capture are VASP's. So are r²SCAN's own gap and band edges above, and the energy by which the perfect crystal traps a carrier, which therefore compares only roughly with the energies here. Our DFT code holds the 4f electrons of Pr in the core too, with an f projector that was set by agreement with VASP.", "At the level (0/−1) the hole is localised on a pair of O that were 2.56 Å apart. Its energy is taken from the orbital that it empties, in the distorted cell with that orbital filled, since r²SCAN would spread it out, and moves with the valence-band top from r²SCAN to HSE06. It isn't known whether the defect can turn positive, since no starting structure put a second hole into the first one's distortion.", "At a charge of −1, it has 7 O at 2.40 to 2.53 Å, where Pr had 8 O at 2.42 to 2.69 Å. At a charge of 0 the defect has the localised hole. It is shared by two O, which close from 2.56 to 2.36 Å and hold 50% and 38% of its orbital.", "By these energies the crystal can't form from H₂ and O₂ at 1000 K and 1 bar (−0.71 eV for H and −1.10 eV for O), so, of the growths that its competing phases allow, the one that needs the least of those gases is taken, whether or not it is the best. These energies put the crystal 29 meV per atom above its competing phases of other formulas, which is within the functional's error, so it is taken as level with them, which narrows the chemical potentials' range or fixes them.", "At a charge of 0 the defect can capture an electron from the conduction-band bottom, which frees 5.66 eV. The atoms then move, by 3.8 amu^½ Å in mass-weighted distance, and give 1.33 eV to phonons, so the emission peaks at 4.33 eV. Of that relaxation, 0.32 eV is the correction for the cell's size, mostly for the ions' polarisation beyond it. The motion and its forces are only those within the cell. By the forces that set off that motion, the phonons' mean energy is 67 meV, and so the Huang–Rhys factor is 20. That makes the band 0.70 eV wide at half its height in the cold, and 0.76 eV at 300 K. The two states' parabolas cross 3.5 eV up, which is the classical barrier to capture without light. Any error in HSE06's gap passes into these energies. Stiff modes rule the phonons' mean energy, so the Huang–Rhys factor is a lower bound. The electron is taken from its band's edge, though by this method it first traps itself in this crystal, by 0.98 eV, which would lower the zero-phonon line by as much. In our tests in GaN, this method's emission peaks were 0.15 to 0.9 eV too low.", "By this method a hole also traps itself in the perfect crystal, by 0.99 eV, so no more than the rest of its depth binds it to the defect.", "With the Fermi level at the valence-band top, the formation energy is 3.90 eV at a charge of +1. By these runs that charge is never stable, and in a larger cell the defect may not keep it.", "With the Fermi level less than 3.33 eV below the conduction-band bottom its energy is below zero, so it would form until it had pushed the Fermi level back.", "Only the nearest neighbours are listed, so longer bonds may be left out. HSE06 often makes so wide a gap too narrow, by a few tenths of an eV or, in the widest, by over 2 eV, so levels may lie further from one edge or both than is given, and one just inside the true gap may be missed. The edges' error also passes into the formation energies of charged states, and of those with a shallow or localised carrier."]}, "run_times": {"this_property": ["Our DFT code, r²SCAN single point, 6 runs: from 16 s (80 atoms, 12 k-points) to 5.3 min (160 atoms, 1 k-point, spin-polarised) on 16 vCPUs (Intel Xeon), summing to 13 min.", "Our DFT code, HSE06 single point with band energies (80 atoms, 9 k-points, bands at 2 k-points): 4.7 min on 32 vCPUs (Intel Xeon).", "Our DFT code, r²SCAN single point with band energies, 2 runs (80 atoms, 24 k-points): 43 s (bands at 4 k-points) and 1.9 min (bands at 12 k-points) on 16 vCPUs (Intel Xeon).", "Our DFT code, r²SCAN DFPT Γ-point phonons, permittivity and Born charges with their ground state (80 atoms, 12 k-points): 75 min on 16 vCPUs (AMD EPYC).", "pydefect, finite-size charge corrections, 16 runs: 2 to 4 s each on 4 vCPUs, summing to 46 s.", "Its runs, timed or not, include those on the perfect crystal, and any on an element, but not those behind its hull of competing phases."]}}